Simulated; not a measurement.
{"formula": "EuAu5", "space_group": "P6/mmm", "property": "magnetic ordering temperature, exchange couplings and magnons", "method": {"name": "r²SCAN+U (U = 5.4 eV on Eu) linear response, with a classical Monte Carlo", "program": "The DFT code and UppASD 6.0.2"}, "notes": ["The spins are turned slightly, with all the electrons free to relax, and the energy is mapped on E = −Σ J e·e over pairs of unit vectors, so a positive J favours parallel spins.", "The Curie–Weiss temperature is much rougher than an ordering temperature, and can have the wrong sign where couplings compete.", "A coupling's neighbours are the number of such pairs that an atom of its first site has, on average.", "The values leave out spin–orbit coupling.", "The remaining notes are on the crystal's structure and ground state.", "r²SCAN puts Eu's filled 4f levels too high, which narrows the gap of a compound of divalent Eu or closes it, and its volume can be 5% too small.", "r²SCAN can choose the wrong magnetic order in a metal."], "caution": "Some of these results are doubtful; see the notes after them.", "structure": {"cell": {"a": 5.6, "c": 4.642}, "sites": [["Eu", "1a", 0, 0, 0], ["Au", "2c", "1/3", "2/3", 0], ["Au", "3g", 0.5, 0, 0.5]], "relaxed_in": "r²SCAN", "starting_structure": "a measured one from the Crystallography Open Database"}, "values": {"curie_temperature_K": 23, "mean_field_temperature_K": 25, "curie_weiss_temperature_K": 25, "model_keeps_the_order": true, "magnon_bandwidth_meV": 2.1, "mean_spins_with_what_they_induce_μB": {"Eu": 7.18}, "chief_couplings": [{"pair": "Eu–Eu", "distance_Å": 4.64, "neighbours": 2, "J_meV": 0.24}, {"pair": "Eu–Eu", "distance_Å": 5.6, "neighbours": 6, "J_meV": 0.3}, {"pair": "Eu–Eu", "distance_Å": 7.27, "neighbours": 12, "J_meV": 0.23}, {"pair": "Eu–Eu", "distance_Å": 9.7, "neighbours": 6, "J_meV": 0.09}, {"pair": "Eu–Eu", "distance_Å": 10.84, "neighbours": 12, "J_meV": 0.01}, {"pair": "Eu–Eu", "distance_Å": 13.43, "neighbours": 12, "J_meV": 0.02}]}, "measured": ["The measured magnetic order is ferromagnetic, at low temperature (quoted by Matsuda et al., Philosophical Magazine, 2020).", "The measured Curie temperature is 13 K (quoted by Matsuda et al., Philosophical Magazine, 2020).", "A real order can be non-collinear, or repeat over a longer distance than any of the few arrangements that are calculated."], "ground_state": {"method": "r²SCAN", "program": "dft", "energy_above_hull_meV_per_atom": 4, "magnetic_order": "ferromagnetic"}, "notes_on_the_results": {"notes": ["Europium's couplings are weak, so they can be sensitive to the PAW data, to the U, and to the orbitals on which that acts, which here are orthogonalised pseudo-atomic ones.", "In this calculation it is a metal.", "All of one atom's couplings add up to: Eu +6.52 meV. The model fades them out between 12 and 24 Å, and each sum is of the faded ones, though the chief couplings are given whole.", "In the model this order is stable against every small turn, so no spiral, canting or other order lies lower.", "The magnons are from linear spin-wave theory without anisotropy, and the stiffness D of ħω = Dq² is 20 meV Å², the geometric mean of three principal values that run from 18 to 24. That is an exchange stiffness A of 0.46 pJ/m. But the long waves depend too much on distant couplings for that to be given as a value. The higher magnons would be broadened by the electrons' spin flips.", "The response is on a k-mesh of 891 points, with a smearing of 0.1 eV.", "A metal's distant couplings converge slowly. In our test on 142 metals of up to 16 atoms, by the force theorem, a k-mesh 1.5 times as fine, with the couplings faded out by 36 Å, changed the mean-field temperature by a median 1%. It changed those stiffnesses and magnon speeds that we would give as values by a median 3%, and one in ten by over 14%, and it reversed the order's stability against small turns in 9 of the metals.", "The remaining notes are on the crystal's structure and ground state.", "Spin–orbit coupling takes the ground state's density of states at the Fermi level from 0.41 to 0.57 per eV per atom. So large a change may come from a sharp peak, and is then unreliable."]}, "run_times": {"this_property": ["r²SCAN+U single point (6 atoms, 150 k-points, spin-polarised, light settings): 10 s on 4 vCPUs (AMD EPYC).", "r²SCAN+U single point with exchange couplings (6 atoms, 891 k-points, spin-polarised): 6.4 min on 4 vCPUs (Intel Xeon).", "UppASD, classical Heisenberg Monte Carlo temperature scan with the model's ground state and spin waves (1 spin and 227 couplings per cell, supercells of some thousands of spins): 4.6 min on 2 vCPUs (AMD EPYC).", "Together these used 35 vCPU-minutes."]}}